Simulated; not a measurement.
{"step": "CoH(PF3)3* → CoH(PF3)2* + PF3*", "face": "Co(0001)", "about": "Part of a network of reactions for the thermal atomic layer deposition of Co on itself. The slab was cut from the crystal at rev-vdW-DF2's lattice (a = 2.478, c = 4.003 Å), and is 6.0 Å thick, with its lowest 50% of atoms held. It's a magnet in rev-vdW-DF2, with up to 1.7 μB on an atom, and the learned potentials that proposed its structures take no spin. In rev-vdW-DF2's tests of this slab with Cl, CO and an adatom, a finer k-mesh than the energies' moved an energy of adsorption by up to 0.02 eV (1.2%), a wider cell (where the site was the same) by 0.01 eV (0.7%), and more held layers by 0.02 eV (0.9%), where the percentages are of those energies' mean size. r²SCAN+rVV10 makes the clean slab a stronger magnet than rev-vdW-DF2 does (1.80 μB an atom against 1.67), and can stand apart on it: counted from CH₄ and H₂, it puts a C atom 0.67 eV higher, against at most 0.13 on the pure metals without spin.", "method": "Plane-wave PAW DFT in our DFT code. rev-vdW-DF2 made the structures and vibrations, from starts that learned potentials proposed, and r²SCAN+rVV10, optB88-vdW and RPBE are single points on those structures. optB88-vdW is close kin to rev-vdW-DF2, so their agreement shows little, and RPBE has no dispersion, so it binds large fragments too weakly. A star marks what is adsorbed. Each fragment is alone in its cell on a clean face, where a film that grows is crowded and rough. Energies are electronic, with no zero-point energy unless they say so. The slab is Co100, with its lowest 50 atoms held, in a cell of 1.33 nm² by 25 Å, with a dipole correction. Its k-mesh is 2×2 shifted for structures and 2×2 shifted for energies, which are extrapolated from a Gaussian smearing of 0.2 eV. Each energy had a search for lower electronic states. rev-vdW-DF2's also tested for a magnet, and the other methods have spin only where it found one. Wavenumbers are with the slab held still, so by the reduced mass the stretch of a bond to one of its atoms is too low, by up to about half where that atom is much the lighter. Reactants and products are each at their lowest found, and apart, from runs that aren't among those timed here. Atoms count as bonded within 1.22 times the sum of their covalent radii plus 0.1 Å, and hollows of different stacking aren't told apart.", "search": "The learned potential PET-MAD began 18 scans and 40 guesses with the bonds half made, and refined the lowest, which it also tried at 24 other places. Another learned potential climbed from 32 copies of the lowest tops. DFT tried 4 of the lowest paths, and a lower one may exist. Moves between sites and conformers are taken to be faster than the step. One calculator jumped between all these structures, which is the likely cause of any warning on its trajectory's energy.", "known_errors": ["Against 15 barriers of small molecules on Ru, Rh, Ir and NiAl, derived from measurements (three are those of functionals that match molecular beams, one of them RPBE), the mean absolute error was 0.41 eV (46% of the mean size) in rev-vdW-DF2, 0.50 (55%) in r²SCAN+rVV10, 0.35 (39%) in optB88-vdW and 0.16 (18%) in RPBE. On average rev-vdW-DF2 put the 7 from the gas 0.56 eV (77%) too low, the 5 splittings on the surface 0.29 eV (31%) too low and the 3 recombinations 0.28 eV (22%) too high. In rev-vdW-DF2, 29 differences between them of over 0.2 eV (0.87 on average) were 58% off, and 86% had the right sign. So rev-vdW-DF2 missed our pass mark (0.2 eV and 25%, with differences under 50% off and 85% right in sign). RPBE met it. Trends between faces are barely tested. No measured case had a halogen, a precursor or a large ligand, or was on Mo or a silicide.", "In all 26 whole reactions that were checked against tabulated enthalpies (of metal halides, carbonyls and RuO₄), all four methods put the way from the gaseous precursor to the film too far uphill, by a mean 1.6 to 1.9 eV a molecule (47% to 57% of the mean size). Their spread doesn't show this error, and how it's shared among the steps is unknown.", "A random 162 steps were searched again on PET-MAD alone, about three times as hard and from another seed. In rev-vdW-DF2 its top was over 0.1 eV lower (about 14% of a typical barrier) in 24, and that much higher in 11. Only 10 of the lower ones were converged saddles that lead to the products, and those were at most 0.5 eV lower.", "As a test of the program alone, VASP made r²SCAN+rVV10 single points on the same structures for 1099 steps of smaller fragments without spin. Its barriers differed from our DFT code's by a mean 0.004 eV (0.6% of their mean size), and by at most 0.03."], "outcome": "The top is a saddle that was converged on DFT's forces, with a negative curvature along its mode. DFT relaxations from its two sides gave the structures before and after it. Those could stop at 0.05 eV/Å, so either may be a shelf and no true minimum.", "top_above_the_reactants_eV": {"rev-vdW-DF2": 0.47, "r²SCAN+rVV10": 0.56, "optB88-vdW": 0.48, "RPBE": 0.64, "range": "0.17 eV, 32% of their mean size (0.09 eV without RPBE)"}, "reaction_energy_eV": {"rev-vdW-DF2": -0.06, "r²SCAN+rVV10": 0.01, "optB88-vdW": -0.04, "RPBE": -0.16, "range": "0.17 eV, of values near zero (0.07 eV without RPBE)", "signs": "too near zero to tell"}, "rates": {"about": "By transition-state theory, at kT/h over the highest in free energy of the top and the two sides, with no tunnelling, diffusion or count of equivalent paths. Where two fragments meet, a constant is per site, and is to be multiplied by both coverages. The adsorbate's atoms vibrate harmonically on a rigid slab, with imaginary modes and those under 50 cm⁻¹ raised to that, which understates the entropy of what is loosely bound.", "°C": [200, 300, 400], "forward": {"rev-vdW-DF2_zero_point_change_to_the_top_eV": -0.03, "rev-vdW-DF2_prefactor_over_the_top_at_300_°C_per_s": "2.1e+12", "log10_rate_constant_per_s": {"rev-vdW-DF2": [7.5, 8.4, 9.0], "r²SCAN+rVV10": [6.6, 7.6, 8.4], "optB88-vdW": [7.4, 8.3, 8.9], "RPBE": [5.7, 6.9, 7.7], "range": [1.8, 1.5, 1.3], "range_without_RPBE": [0.9, 0.8, 0.6]}}, "backward": {"rev-vdW-DF2_zero_point_change_to_the_top_eV": 0.01, "rev-vdW-DF2_prefactor_over_the_top_at_300_°C_per_s": "5.8e+11", "log10_rate_constant_per_s": {"rev-vdW-DF2": [6.0, 7.0, 7.7], "r²SCAN+rVV10": [5.9, 6.9, 7.6], "optB88-vdW": [6.1, 7.1, 7.8], "RPBE": [3.2, 4.7, 5.7], "range": [2.9, 2.4, 2.1], "range_without_RPBE": [0.2, 0.2, 0.2]}}}, "in_rev-vdW-DF2": {"apart": {"CoH(PF3)3*": "Co to 3 Co; H to 2 Co", "CoH(PF3)2*": "Co to 3 Co; H to 2 Co", "PF3*": "P to 1 Co"}, "along_the_path": {"before": {"eV_against_the_top_on_the_structures_mesh": -0.04, "parting_Co1–P7_Å": 2.27, "bonded": "Co to 3 Co; P to 1 Co; F to 1 Co; H to 2 Co"}, "top": {"eV_against_the_top_on_the_structures_mesh": 0.0, "parting_Co1–P7_Å": 2.62, "bonded": "Co to 3 Co; P to 1 Co; H to 2 Co"}, "after": {"eV_against_the_top_on_the_structures_mesh": -0.06, "parting_Co1–P7_Å": 3.17, "bonded": "Co to 3 Co; P to 1 Co; H to 2 Co"}}, "at_the_top": {"bonds_to_the_slab_Å": {"Co1–Co(s)": [2.34, 2.35, 2.61], "P7–Co(s)": [2.11], "H14–Co(s)": [1.69, 1.74]}, "own_bonds_Å": {"Co1–P3": 2.08, "F2–P3": 1.58, "P3–F4": 1.59, "P3–F5": 1.58, "Co1–P7": 2.62, "F6–P7": 1.59, "P7–F8": 1.64, "P7–F9": 1.59, "Co1–P11": 2.07, "F10–P11": 1.59, "P11–F12": 1.59, "P11–F13": 1.58, "Co1–H14": 1.83}, "bader_charge_e": -0.59, "bader_charges_e": {"Co1": 0.04, "F2": -0.78, "P3": 2.34, "F4": -0.81, "F5": -0.8, "F6": -0.8, "P7": 2.16, "F8": -0.8, "F9": -0.8, "F10": -0.81, "P11": 2.32, "F12": -0.81, "F13": -0.78}, "work_function_eV": {"clean": 5.22, "with_it": 5.61}, "d_band_centre_of_the_bonded_atoms_when_clean_eV": -1.39, "moment_of_the_cell_μB": {"clean": 165.6, "with_it": 164.25}, "largest_move_of_a_slab_atom_Å": 0.3, "wavenumbers_cm-1": "67i 27 33 34 41 42 60 72 81 85 92 129 151 177 181 184 189 204 228 302 312 327 338 349 356 368 377 481 488 495 577 630 760 774 788 790 800 808 810 853 950 1207", "structure_Å": "Co1 0.00 0.00 1.91; F2 -1.33 -0.19 4.80; P3 -1.53 -0.42 3.25; F4 -2.94 0.31 3.12; F5 -2.06 -1.91 3.33; F6 1.87 2.18 3.12; P7 0.56 2.53 2.29; F8 0.88 4.14 2.41; F9 -0.50 2.59 3.47; F10 1.73 -2.32 3.12; P11 1.57 -0.75 3.04; F12 3.10 -0.39 2.83; F13 1.55 -0.48 4.59; H14 -1.18 1.11 1.08; Co(s) -1.30 -0.14 -0.05; Co(s) 1.32 -0.13 -0.01; Co(s) 0.06 2.05 0.30"}}, "notes": ["Whatever has over nine atoms other than H is in a wider cell than the rest. Each energy is taken against its own cell's clean slab."], "run_times": ["a search for a fragment's poses with the learned potential PET-MAD (114 atoms): 1,907 s on 16 vCPUs (Intel Xeon).", "a search for a step's saddles with the learned potential PET-MAD (114 atoms): 2,311 s on 16 vCPUs (Intel Xeon).", "rev-vdW-DF2 search for a saddle and its ends in our DFT code, with the learned potential PET-MAD choosing the steps, 3 runs (114 atoms): 1,417 to 15,002 s each on 16 vCPUs (AMD EPYC, Intel Xeon).", "rev-vdW-DF2 relaxation of a slab in our DFT code (100 atoms): 225 s on 16 vCPUs (AMD EPYC).", "rev-vdW-DF2 single point on a slab in our DFT code, with a search for lower electronic states, 3 runs (100 to 114 atoms): 552 to 1,039 s each on 16 vCPUs (Intel Xeon).", "r²SCAN+rVV10 single point on a slab in our DFT code, with a search for lower electronic states, 2 runs (100 to 114 atoms): 836 to 908 s each on 16 vCPUs (Intel Xeon).", "optB88-vdW single point on a slab in our DFT code, with a search for lower electronic states, 2 runs (100 to 114 atoms): 289 to 672 s each on 16 vCPUs (AMD EPYC, Intel Xeon).", "RPBE single point on a slab in our DFT code, with a search for lower electronic states, 2 runs (100 to 114 atoms): 297 to 410 s each on 16 vCPUs (AMD EPYC, Intel Xeon).", "searches for saddles and their ends with a learned potential, and not DFT (114 atoms): 39 s on one shared H100.", "rev-vdW-DF2 relaxation of a held top in our DFT code, with the learned potential PET-MAD choosing the steps, 2 runs (114 atoms): 221 to 368 s each on 16 vCPUs (AMD EPYC, Intel Xeon).", "rev-vdW-DF2 force constants of an adsorbate by finite differences in our DFT code, 3 runs (114 atoms): 990 to 2,316 s each on 16 vCPUs (AMD EPYC, Intel Xeon)."]}